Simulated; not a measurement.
{"formula": "Ce3Pd4Si4", "space_group": "Immm", "property": "relaxed structure and formation energy", "method": {"name": "r²SCAN", "program": "dft", "known_error": "On alloys and other crystals with few anions or none in our tests, it missed measured formation enthalpies by 0.05 eV per atom and volumes by 1.5% on average."}, "notes": ["A learned potential took the relaxation's first steps, and DFT finished it. No distortion of lower symmetry was looked for, except any that an order of spins or orbitals brings, so the crystal may be unstable against one.", "The hull is built from a list of measured and predicted phases of these elements, in the same method. Most of those were relaxed by a learned potential and then loosely by DFT, which in a few left the potential's cell as it was.", "In our tests the cohesive energies of 22 transition metals missed by 0.4 eV per atom on average, and a compound carries its elements' errors in proportion.", "The states at the Fermi level are averaged over about 0.1 eV.", "A label such as Ce1 counts that element's sites, in the structure's order.", "Our list of phases has no other structure of this formula, so none was compared.", "r²SCAN leaves the 4f electron of trivalent Ce at the Fermi level, which can make an insulator a metal. A partly filled 4f shell has several states in r²SCAN, and a calculation can end in one that is up to 0.1 eV per atom above the lowest.", "r²SCAN can give a metal moments that are too large, or that the real one lacks, and can choose the wrong order.", "The moment on Ce is the spin alone, without the orbital moment, which opposes the spin and is usually larger."], "structure": {"cell": {"a": 4.174, "b": 4.253, "c": 24.52}, "sites": [["Ce", "2a", 0, 0, 0], ["Ce", "4j", 0.5, 0, 0.3535], ["Pd", "4i", 0, 0, 0.2488], ["Pd", "4j", 0.5, 0, 0.0981], ["Si", "4i", 0, 0, 0.4513], ["Si", "4j", 0.5, 0, 0.1974]], "relaxed_in": "r²SCAN", "before_relaxation": {"source": "a calculated one from the Materials Project", "space_group": "Immm", "cell": {"a": 4.099, "b": 4.223, "c": 24.702}, "sites": [["Ce", "2a", 0, 0, 0], ["Ce", "4j", 0.5, 0, 0.3538], ["Pd", "4i", 0, 0, 0.2495], ["Pd", "4j", 0.5, 0, 0.0974], ["Si", "4i", 0, 0, 0.4516], ["Si", "4j", 0.5, 0, 0.1962]]}}, "values": {"formation_energy_eV_per_atom": -0.949, "energy_above_hull_meV_per_atom": 0, "cohesive_energy_eV_per_atom": 5.22, "band_gap_eV": 0.0, "states_at_fermi_level_per_eV_per_atom": 0.9, "unenhanced_sommerfeld_coefficient_mJ_per_K2_per_mol_of_atoms": 2.13, "density_g_per_cm3": 7.31, "volume_Å3_per_atom": 19.78, "magnetic_order": "antiferromagnetic", "kind_of_order_is_decided_in_this_method": true, "net_moment_μB_per_formula_unit": 0.0, "dimensions_of_bonding": 3, "is_polar": false, "nearest_neighbours_Å": {"Si–Si": 2.39, "Pd–Si": 2.43, "Ce–Pd": 3.18, "Ce–Si": 3.18}, "neighbours": {"Ce1": "4 Pd at 3.18 Å and 8 Si at 3.21 Å", "Ce2": "6 Si (2 at 3.18 and 4 at 3.23 Å) and 8 Pd (4 at 3.21, 2 at 3.29 and 2 at 3.31 Å) [1 more Si at 3.83 Å]", "Pd1": "4 Si (2 at 2.44 and 2 at 2.50 Å), 4 Pd at 2.98 Å and 4 Ce (2 at 3.29 and 2 at 3.31 Å)", "Pd2": "3 Si (1 at 2.43 and 2 at 2.45 Å) and 6 Ce (2 at 3.18 and 4 at 3.21 Å)", "Si1": "1 Si at 2.39 Å, 2 Pd at 2.45 Å and 6 Ce (2 at 3.18 and 4 at 3.21 Å)", "Si2": "5 Pd (1 at 2.43, 2 at 2.44 and 2 at 2.50 Å) and 4 Ce at 3.23 Å [1 more Ce at 3.83 Å]"}, "lowest_mixture_of_other_formulas": [{"formula": "CePdSi", "space_group": "P2_1/c", "share_of_atoms": 0.545, "formation_energy_eV_per_atom": -0.949, "structure_is_from": "the Materials Project"}, {"formula": "CePd2Si2", "space_group": "I4/mmm", "share_of_atoms": 0.455, "formation_energy_eV_per_atom": -0.941, "structure_is_from": "the Materials Project"}], "energy_above_that_mixture_meV_per_atom": -4}, "notes_on_the_results": {"notes": ["The formation energy is relative to fcc Ce, fcc Pd (ferromagnetic in r²SCAN, unlike the real metal; the moments lower it by about 10 meV per atom) and diamond Si.", "The relaxed crystal is itself among the listed phases, one from the Materials Project, and the Materials Project or the COD lists a sample in its space group."]}, "run_times": {"relaxation_and_ground_state": ["r²SCAN single point, 5 runs (11 atoms): from 91 s (200 k-points, light settings) to 6.9 min (49 k-points, spin-polarised) on 4 vCPUs (AMD EPYC), summing to 22 min.", "r²SCAN single point, 11 runs (spin-polarised): from 1.7 min (11 atoms, 392 k-points) to 21 min (22 atoms, 196 k-points) on 16 vCPUs, summing to 65 min.", "r²SCAN single point (22 atoms, 196 k-points, spin-polarised): 58 min on 32 vCPUs (Intel Xeon).", "r²SCAN relaxation, 2 runs (spin-polarised): 2.8 min (11 atoms, 200 k-points, 6 steps) and 7.3 min (22 atoms, 196 k-points, 5 steps) on 16 vCPUs (AMD EPYC).", "r²SCAN relaxation (22 atoms, 196 k-points, spin-polarised, 5 steps): 2.2 h on 32 vCPUs (Intel Xeon).", "r²SCAN single point, with its SCF unconverged (22 atoms, 196 k-points, spin-polarised): 13 min on 16 vCPUs (AMD EPYC).", "r²SCAN relaxation, with its SCF unconverged (22 atoms, 196 k-points, spin-polarised): 11 min on 16 vCPUs (AMD EPYC).", "r²SCAN single point with band energies, with its SCF unconverged (22 atoms, 196 k-points, bands at 298 k-points, spin-polarised): 41 min on 16 vCPUs (AMD EPYC).", "r²SCAN single point with band energies (22 atoms, 196 k-points, bands at 298 k-points, spin-polarised): 28 min on 32 vCPUs (Intel Xeon).", "Together these used 155 vCPU-hours."]}}